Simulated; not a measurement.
{"formula": "Y2Zr2S7", "space_group": "Imm2", "property": "Pockels effect", "method": {"name": "r²SCAN perturbation theory for χ⁽²⁾, the Raman tensors, the Born charges and the vibrations at Γ, in a clamped cell at 0 K and at low optical frequency", "program": "The DFT code, with our own scripts for combining those by Veithen, Gonze and Ghosez's formula", "known_error": "The error of these figures isn't known, since our tests against measurement counted no such run."}, "caution": "Some of these results are doubtful; see the notes after them.", "structure": {"cell": {"a": 3.802, "b": 13.736, "c": 8.365}, "sites": [["Y", "4d", 0, 0.2325, 0], ["Zr", "2a", 0, 0, 0.2576], ["Zr", "2b", 0, 0.5, 0.204], ["S", "2a", 0, 0, 0.926], ["S", "4d", 0, 0.1035, 0.5236], ["S", "4d", 0, 0.319, 0.2962], ["S", "4d", 0, 0.3725, 0.7082]], "relaxed_in": "r²SCAN", "starting_structure": "a calculated one from the Alexandria database"}, "values": {"largest_r_pm_per_V": null, "largest_n3r_pm_per_V": null, "largest_n3r_over_the_permittivity_along_the_field_pm_per_V": null}, "ground_state": {"method": "r²SCAN", "program": "dft", "energy_above_hull_meV_per_atom": 85, "magnetic_order": "none"}, "notes_on_the_results": {"notes": ["This run failed a check, so its figures are only in these notes, as calculated, and aren't given as values. In r²SCAN the gap is only 0.16 eV, under our limit of 0.3 eV, below which a response of third order may be far off. In r²SCAN the least direct gap is only 0.29 eV, under our limit of 0.7 eV, below which a response of third order depends strongly on the gap, and may not be converged. In r²SCAN the least direct gap is only 0.29 eV, under our limit of 0.3 eV, below which the response to a field may not be converged.", "The electrons' response keeps r²SCAN's own gap, which is about 0.2 eV on its k-mesh, though a mesh can miss the band edges. The cell is clamped, as above its acoustic resonances, so the part that a piezoelectric strain adds is left out.", "r in pm/V, with its electrons' and its ions' parts in brackets, and x, y and z along a, b and c: r₃₃ = −14.9 (−12.5, −2.40), r₂₃ = −2.12 (−0.14, −1.98), r₅₁ = −2.02 (−0.49, −1.53), r₄₂ = +0.72 (−0.14, +0.86), r₁₃ = −0.43 (−0.52, +0.09), and symmetry gives the rest.", "The largest coefficient for any polarisation of the light and direction of the field is 14.9 pm/V, for light polarised along c and a field along c. The clamped permittivity along that field is 23.4.", "Of that coefficient, taken as positive, the electrons give +12.5 pm/V and the ions +2.40. The ions' largest parts come from the vibrations at 248 cm⁻¹ (+2.09 pm/V, with its kinetic energy 88% on S and 12% on Zr), 173 cm⁻¹ (+1.59 pm/V, with 82% on S) and 114 cm⁻¹ (−0.77 pm/V, with 47% on Zr, 42% on Y and 10% on S).", "The electrons' refractive index n at low frequency is 3.159 for light polarised along a, 3.238 along b and 3.231 along c. A field E changes the refractive index n by −n³rE/2.", "The product n³r reaches 501 pm/V, for about the same light and field as r.", "The ratio of n³r to the clamped permittivity along the field reaches 21.5 pm/V, for about the same light and field as r.", "The remaining notes are on the crystal's structure and ground state.", "In a separate calculation of its elastic constants at 0 K, a strain lowered the structure's energy, so it came out mechanically unstable. These values are for it undistorted.", "In r²SCAN, a gap as narrow as this crystal's is often half the real one, or less."]}, "run_times": {"this_property": ["r²SCAN DFPT Raman tensors and χ⁽²⁾ with their ground state (11 atoms, 60 k-points, 480-point k-mesh for the density and further k-points of its own for the field's response): 15 min on 16 vCPUs (Intel Xeon).", "r²SCAN DFPT Γ-point phonons, permittivity and Born charges with their ground state (11 atoms, 216 k-points, further k-points of its own for the field's response): 1.8 min on 16 vCPUs (Intel Xeon).", "r²SCAN DFPT Γ-point phonons with their ground state (11 atoms, 864 k-points): 2.2 min on 16 vCPUs (Intel Xeon).", "Together these used 5.2 vCPU-hours."]}}